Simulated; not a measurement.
{"formula": "CaTa4O11", "space_group": "P6_322", "property": "relaxed structure and ground state", "method": {"name": "RPBE", "program": "dft", "in_general": "The crystal is relaxed with density functional theory in a plane-wave PAW code, using RPBE, a GGA functional, with spin. DFT starts from a learned potential's guess (PET-MAD or PET-OMat) where that lies near the starting structure, and from the starting structure too where the guess goes far. A few collinear magnetic orders are tried wherever a moment survives, and the relaxation keeps the starting symmetry unless such an order lowers it. All this is at 0 K, for perfectly ordered crystals, without zero-point energy, spin–orbit coupling, a Hubbard U or long-range dispersion forces."}, "values": {"volume_Å3_per_atom": 13.44, "density_g_per_cm3": 7.26, "formation_energy_eV_per_atom": -2.777, "band_gap_eV": 3.57, "least_direct_gap_eV": 3.65, "magnetic_order": "none"}, "structure": {"cell": {"a": 6.325, "c": 12.416}, "sites": [["Ca", "2c", "1/3", "2/3", 0.25], ["Ta", "2d", "1/3", "2/3", 0.75], ["Ta", "6g", 0.6448, 0, 0], ["O", "4f", "1/3", "2/3", 0.0335], ["O", "6g", 0.242, 0, 0], ["O", "12i", 0.0561, 0.4337, 0.6556]], "relaxed_in": "RPBE", "starting_structure": "a measured one from the Crystallography Open Database", "before_relaxation": {"space_group": "P6_322", "cell": {"a": 6.217, "c": 12.271}, "sites": [["Ca", "2c", "1/3", "2/3", 0.25], ["Ta", "2d", "1/3", "2/3", 0.75], ["Ta", "6g", 0.6411, 0, 0], ["O", "4f", "1/3", "2/3", 0.038], ["O", "6g", 0.25, 0, 0], ["O", "12i", 0.059, 0.43, 0.656]]}}, "measured": ["Measured at an unlisted temperature: a = 6.217 Å and c = 12.271 Å (Isobe et al., Acta Crystallographica B 31, 908, 1975; COD 2106525). The relaxed volume is 4.7% larger. In the measured cell, the relaxed fractional coordinates put every atom within 0.06 Å of its measured place."], "notes_on_the_results": {"notes": ["Relaxed CaTa₄O₁₁: space group P6_322, 32 atoms in the primitive cell, 13.44 Å³ per atom, 7.26 g/cm³", "Neighbours: Ca has 8 O (6 at 2.51 and 2 at 2.69 Å). Ta1 has 6 O at 2.01 Å [TaO₆ octahedron, angles 82 to 101°]. Ta2 has 7 O (6 at 1.98 to 2.08 and 1 at 2.55 Å) [distorted TaO₇ pentagonal bipyramid]. O1 has 3 Ta at 2.08 Å and 1 Ca at 2.69 Å. O2 has 3 Ta (2 at 1.99 and 1 at 2.55 Å, the nearest two 156° apart). O3 has 2 Ta at 1.98 and 2.01 Å (137° apart) and 1 Ca at 2.51 Å. The shortest Ta–Ta distance is 3.54 Å and Ca–Ta 3.65 Å.", "Formation energy: −2.777 eV per atom, from fcc Ca (space group Fm-3m), bcc Ta (space group Im-3m) and O₂ molecules.", "Magnetism: no moments survive from a start with parallel spins.", "Band gap (RPBE): 3.57 eV, indirect, from A to a point near k = (0.32, 0.32, 0.2). The least direct gap is 3.65 eV, at a point near k = (0, 0, 0.25). Here k is in the reciprocal axes of the conventional cell."]}, "run_times": {"this_calculation": ["The learned potential PET-MAD, first guess at the structure, which DFT may not use (32 atoms): 18 s on 4 vCPUs (AMD EPYC).", "RPBE single point, 2 runs (32 atoms): 36 s (108 k-points) and 39 s (32 k-points, spin-polarised) on 4 vCPUs (AMD EPYC).", "RPBE relaxation (32 atoms, 32 k-points, 6 steps): 32 s on 4 vCPUs (AMD EPYC).", "RPBE single point with band energies, 2 runs (32 atoms, 32 k-points): 15 s (bands at 41 k-points) and 15 s (bands at 33 k-points) on 16 vCPUs (AMD EPYC).", "RPBE single point with band energies (32 atoms, 32 k-points, bands at 12 k-points): 22 s on 4 vCPUs (AMD EPYC).", "Together these used 18 vCPU-minutes."]}}